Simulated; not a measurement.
{"formula": "SrNbO3", "space_group": "Pm-3m", "property": "surface energy and work function", "of": {"face": "(1 0 0)", "terminations": ["SrO, with NbO2 at 2.02 Å beneath it as cut", "NbO2, with SrO at 2.02 Å beneath it as cut"]}, "method": {"name": "r²SCAN on a slab", "program": "dft", "known_error": "In our r²SCAN tests, work functions were 0.2 eV too low on average and up to 0.7 (37 faces of 16 crystals), and five elements' mean surface energies within 21% of measurement; compounds' are untested."}, "notes": ["The surface stress is rough: in our test on one face of a metal, it went from 0.8 to 1.9 N/m with the mesh and the thickness.", "The cut breaks 24.5 Sr–O (2.86 Å) and 6.1 Nb–O (2.02 Å) bonds per nm², for the two new faces together.", "The slab's two sides differ, so its energy and stress are their means, and any pair of numbers is in the order of the terminations.", "The slab is bare and stoichiometric. A learned potential (PET-OMat) chose its cut and starting positions, from which r²SCAN relaxed it, with its middle held. A reconstruction may have been missed, and no other thickness was tried.", "The remaining notes are on the crystal's structure and ground state.", "A measured crystal that otherwise matches it is reported with a distortion to a lower symmetry, which the calculated one lacks."], "values": {"mean_surface_energy_J_per_m2": 1.31, "work_function_eV": [1.66, 1.98], "mean_tensile_surface_stress_averaged_over_directions_N_per_m": 1.8, "outer_atoms_move_out_from_slab_middle_A": [{"Sr": -0.23, "O": -0.01}, {"Nb": -0.1, "O": -0.07}]}, "structure": {"cell": {"a": 4.038}, "sites": [["Sr", "1a", 0, 0, 0], ["Nb", "1b", 0.5, 0.5, 0.5], ["O", "3c", 0, 0.5, 0.5]], "relaxed_in": "r²SCAN", "starting_structure": "a calculated one from the Materials Project", "slab": {"atoms": 20, "thickness_A": 16.2, "surface_cell": {"a": 4.04, "b": 4.04, "gamma": 90.0}}}, "ground_state": {"method": "r²SCAN", "program": "dft", "energy_above_hull_meV_per_atom": 4, "magnetic_order": "none"}, "notes_on_the_results": {"notes": ["Another cut of this face gives 1.43 J/m²."]}, "run_times": {"this_property": ["The learned potential PET-OMat, screening and relaxations of candidate slabs, 3 runs (at most 112 atoms): from 79 s (1 face) to 3.0 min (7 faces) on 16 vCPUs (Intel Xeon), summing to 5.6 min.", "r²SCAN relaxation in a fixed cell, 7 runs (cell with vacuum): from 53 s (20 atoms, 81 k-points, 5 steps) to 19 min (60 atoms, 18 k-points, 20 steps) on 16 vCPUs, summing to 62 min.", "r²SCAN single point, 8 runs: from 16 s (10 atoms, 1,666 k-points) to 4.2 min (60 atoms, 42 k-points, cell with vacuum) on 16 vCPUs (AMD EPYC), summing to 11 min.", "r²SCAN single point, 5 runs: from 19 s (5 atoms, 3,332 k-points) to 58 s (5 atoms, 3,024 k-points) on 4 vCPUs (AMD EPYC), summing to 3.8 min.", "Together these used 21 vCPU-hours.", "These runs were for 7 cuts of its faces together."]}}